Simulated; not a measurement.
{"formula": "Ba2MnCrO6", "space_group": "C2/m", "property": "magnetocrystalline anisotropy and orbital moments", "method": {"name": "r²SCAN with spin–orbit coupling, in the projected form, by second variation, without the spins' canting", "program": "dft", "known_error": "Our tests hardly cover such a crystal, and so don't give its error. r²SCAN has no unique form for spins that can tilt. On 60 random magnets with small cells, in the DFT code but with older PAW data and coarser k-meshes, the spin–orbit part in its multicollinear form, which we trust less, differed from the projected form's by a median of 21%, and had the other sign for 6."}, "notes": ["These values belong to the calculated collinear order, which may well not be the real one, and another order would have others.", "The remaining notes are on the crystal's structure and ground state.", "In our tests on oxides, the gap in r²SCAN with a U missed measured ones by 0.5 eV on average, and was about as often too wide as too narrow.", "r²SCAN+U can choose the wrong magnetic order, or give one to a crystal that really has none.", "With a U, an order of the d orbitals can distort a crystal far more than it really does."], "caution": "Some of these results are doubtful; see the notes after them.", "structure": {"cell": {"a": 9.979, "b": 5.701, "c": 4.827, "beta": 91.67}, "sites": [["Ba", "4i", 0.3322, 0, 0.245], ["Mn", "2a", 0, 0, 0], ["Cr", "2c", 0, 0, 0.5], ["O", "4i", 0.1502, 0, 0.7704], ["O", "8j", 0.0731, 0.224, 0.2583]], "relaxed_in": "r²SCAN+U (U = 1.7 eV on Mn and 1 eV on Cr)", "starting_structure": "a calculated one from the Alexandria database"}, "values": {"anisotropy_constant_MJ_per_m3": 0.21, "anisotropy_energy_meV_per_magnetic_atom": 0.089, "easy_axis": "b", "hard_axis": "[0.31 0 1]", "direction_is_clear_of_the_known_error": null, "spin_magnetisation_T": 0.08, "orbital_moments_μB": {"spins along b": {"Mn": -0.008, "Cr": -0.03}, "spins along [−0.78 0 1]": {"Mn": -0.011, "Cr": -0.022}}}, "ground_state": {"method": "r²SCAN+U", "program": "dft", "energy_above_hull_meV_per_atom": 53, "magnetic_order": "ferrimagnetic", "kind_of_order_is_decided_in_this_method": false}, "notes_on_the_results": {"notes": ["In the calculated order, spins are opposed in all of the Cr–Mn pairs at 2.41 Å. The real crystal's pattern can be another.", "These values may be far off, even in sign, since it is an insulator whose Cr has 2 of one spin's d orbitals, and none of the other's, over 80% full.", "Spin–orbit coupling is added to the collinear state by second variation. In r²SCAN the spin moments within atomic spheres are Mn 2.37, Cr −1.49 μB. This calculation leaves out the U, so its moments and gap differ from the ground state's. The magnetic atoms are taken to be those of Mn and Cr. Without spin–orbit coupling, and on a rough k-mesh, the gap is about 0.4 eV.", "The easiest direction comes out as b. Spins along [−0.78 0 1] cost 0.089 meV per magnetic atom more, and along [0.31 0 1], the hardest, 0.135. The barrier between the first two is K = 0.208 MJ/m³. In our tests on insulators semilocal functionals have missed by as much as this K, so which direction is easiest is in some doubt.", "In meV per magnetic atom, the energy along [−0.78 0 1] less that along b is made of +0.074 from spin–orbit coupling in second variation and +0.015 from the dipolar fields between the atoms (without a sample's shape). Half the change in each element's spin–orbit energy is Ba −0.005, Mn +0.009, Cr +0.062, O +0.008. That splits what two elements cause together equally between them, and would add up to the first part if second order were exact.", "Orbital moments are means over a site's atoms, projected on orthogonalised (Löwdin) atomic orbitals, in second variation, and positive where parallel to the atom's spin.", "The anisotropy field 2|K|/M would be 6.1 T and the hardness 6.02, but no field, magnetic hardness or energy product is given as a value where μ₀M is under 0.2 T.", "The dipolar part is summed over the spin density of the run without spin–orbit coupling. It leaves out each atom's field on itself, taking an atom to be all the points that lie nearest to it. With touching spheres as the atoms, it would be +0.017 meV per magnetic atom, in place of +0.015.", "In its projected form, r²SCAN sees the spin density only along the direction that is being tested, so a tilt of the spins away from that direction has no exchange field. Symmetry lets the spins cant when they lie along some of these directions. The projected form leaves out the energy of that canting, which can exceed the whole anisotropy, and reverse its sign. Second variation in the multicollinear form, which includes canting but can also give an ion a false anisotropy, above all one of spin ½, would make the whole energy along [−0.78 0 1] less that along b +0.075 meV per magnetic atom, in place of +0.089.", "The finest k-mesh has 600 points, with a smearing of 0.05 eV. The directions are compared by their free energies at that smearing. The PAW data and the cutoff, of 594 eV, are the defaults of the DFT code.", "The anisotropy is for 0 K, and includes the dipolar energy. We haven't tested the orbital moments against measurements. The anisotropy belongs to the distorted crystal, and can be quite different in space group P-3m1, with which the relaxation began.", "The remaining notes are on the crystal's structure and ground state.", "The crystal's relaxation began in space group P-3m1 with 10 atoms in the primitive cell, and didn't keep that symmetry.", "The magnetic order is undecided, since the states that were compared may fill their orbitals differently.", "Against the structure on which the magnetic orders were first compared, the lowest one's relaxation strains the crystal by up to 1.8% and shifts atoms by up to 0.09 Å."]}, "run_times": {"this_property": ["r²SCAN single point (20 atoms, 75 k-points, spin-polarised): 72 s on 4 vCPUs (Intel Xeon).", "NumPy and SciPy, dipolar sum over the spin density: 15 s on 4 vCPUs (Intel Xeon).", "r²SCAN single point with force-theorem magnetic anisotropy, continued from the converged state, 2 runs (20 atoms, 75 k-points, 600-point k-mesh for the non-self-consistent bands, spin-polarised): 14 to 17 min each on 4 vCPUs (Intel Xeon).", "Together these used 2.1 vCPU-hours."]}}